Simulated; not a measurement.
{"formula": "MnV2Br6", "space_group": "C2/m", "property": "relaxed structure and formation energy", "method": {"name": "r²SCAN+U+rVV10 (U = 1.7 eV on Mn and 1 eV on V)", "program": "dft", "known_error": "On oxides and halides with a U in our tests, it missed measured formation enthalpies by 0.03 eV per atom and volumes by 2% on average. Its competing phases and elements may have used any of our builds. Put on one zero, their energies agreed within 0.13 meV per atom in nine of ten, but about one magnetic run in fifty ended in another state."}, "notes": ["A learned potential took the relaxation's first steps, and DFT finished it. No distortion of lower symmetry was looked for, except any that an order of spins or orbitals brings, so the crystal may be unstable against one.", "The hull is built from a list of measured and predicted phases of these elements, in the same method. Most of those were relaxed by a learned potential and then loosely by DFT, which in a few left the potential's cell as it was.", "The energies of the metals with a U, and of O₂, F₂ and Cl₂, each have a shift that is fitted to measured formation enthalpies.", "A label such as Br1 counts that element's sites, in the structure's order.", "The formation energy is relative to Mn's fitted energy, V's fitted energy and solid Br₂.", "Our list of phases has no other structure of this formula, so none was compared.", "Its gap is called direct or indirect in the zone of the magnetic cell, which is twice as large as the crystal's primitive cell and folds its bands.", "In our tests on five chlorides and bromides, the gap in r²SCAN with a U was up to 1.5 eV too narrow.", "r²SCAN+U+rVV10 can choose the wrong magnetic order, or give one to a crystal that really has none."], "structure": {"cell": {"a": 14.03, "b": 3.826, "c": 9.072, "beta": 105.92}, "sites": [["Mn", "2a", 0, 0, 0], ["V", "4i", 0.3322, 0, 0.6649], ["Br", "4i", 0.0328, 0, 0.3064], ["Br", "4i", 0.3025, 0, 0.364], ["Br", "4i", 0.3614, 0, 0.9665]], "relaxed_in": "r²SCAN+U+rVV10 (U = 1.7 eV on Mn and 1 eV on V)", "before_relaxation": {"source": "a calculated one from the Alexandria database", "space_group": "C2/m", "cell": {"a": 14.669, "b": 3.854, "c": 9.899, "beta": 110.93}, "sites": [["Mn", "2a", 0, 0, 0], ["V", "4i", 0.3332, 0, 0.6662], ["Br", "4i", 0.0351, 0, 0.2869], ["Br", "4i", 0.2986, 0, 0.3855], ["Br", "4i", 0.3627, 0, 0.9464]]}}, "values": {"formation_energy_eV_per_atom": -1.226, "energy_above_hull_meV_per_atom": 0, "band_gap_eV": 2.84, "gap_is_direct": false, "least_direct_gap_eV": 2.89, "density_g_per_cm3": 4.51, "volume_Å3_per_atom": 26.01, "magnetic_order": "antiferromagnetic", "kind_of_order_is_decided_in_this_method": true, "net_moment_μB_per_formula_unit": 0.0, "dimensions_of_bonding": 2, "is_polar": false, "nearest_neighbours_Å": {"V–Br": 2.65, "Mn–Br": 2.68}, "neighbours": {"Mn": "6 Br (4 at 2.68 and 2 at 2.69 Å) [MnBr₆ octahedron]", "V": "6 Br at 2.65 Å [VBr₆ octahedron]", "Br1": "2 V at 2.65 Å and 1 Mn at 2.69 Å", "Br2": "3 V at 2.65 Å", "Br3": "1 V at 2.65 Å and 2 Mn at 2.68 Å"}, "shortest_distances_of_other_pairs_Å": {"V–V": 3.76, "Mn–V": 3.81, "Mn–Mn": 3.83}, "lowest_mixture_of_other_formulas": [{"formula": "VBr2", "space_group": "P-3m1", "share_of_atoms": 0.667, "formation_energy_eV_per_atom": -1.209, "structure_is_from": "the Materials Project"}, {"formula": "MnBr2", "space_group": "P-3m1", "share_of_atoms": 0.333, "formation_energy_eV_per_atom": -1.259, "structure_is_from": "the Materials Project"}], "energy_above_that_mixture_meV_per_atom": 0}, "notes_on_the_results": {"notes": ["Through its 6 Br, Mn shares edges with 2 Mn and 4 V. Through its 6 Br, V shares edges with 2 Mn and 4 V.", "The strongest bonds, judged by their lengths, form layers, and the shortest contact between those is Br–Br at 3.85 Å.", "Occupations of the d shells' natural orbitals, out of 1 for each spin, with U = 1.7 eV on Mn and 1 eV on V: Mn, majority 1.00 × 5 and minority 0.11, 0.10, 0.02 × 3; V, majority 0.99 × 3, 0.18, 0.17 and minority 0.13 × 2, 0.03 × 3."]}, "run_times": {"relaxation_and_ground_state": ["The learned potential PET-OMat, first guess at the structure, which DFT may not use (9 atoms): 8 s on 4 vCPUs (AMD EPYC).", "r²SCAN+U+rVV10 single point, 11 runs (spin-polarised): from 10 s (9 atoms, 30 k-points, light settings) to 24 s (9 atoms, 48 k-points, light settings) on 4 vCPUs (Intel Xeon), summing to 2.9 min.", "r²SCAN+U+rVV10 single point, 13 runs (spin-polarised, light settings): from 4 s (9 atoms, 81 k-points) to 10 s (18 atoms, 18 k-points) on 16 vCPUs, summing to 85 s.", "r²SCAN+U+rVV10 relaxation, 7 runs (spin-polarised): from 8 s (9 atoms, 48 k-points, 2 steps) to 24 s (9 atoms, 180 k-points, 2 steps) on 16 vCPUs, summing to 99 s.", "r²SCAN+U+rVV10 single point with band energies, 2 runs (18 atoms, 90 k-points, spin-polarised): 17 s (bands at 60 k-points) and 17 s (bands at 21 k-points) on 16 vCPUs.", "Together these used 70 vCPU-minutes."]}}